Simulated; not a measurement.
{"formula": "Mg3ZrPd4", "space_group": "P4/mmm", "property": "Bader charges", "method": {"name": "r²SCAN, with Bader's analysis of the density", "program": "our DFT code", "known_error": "In our tests on over 100 crystals, our DFT code's and VASP's mean charges of an element differed by 0.01 e in the median, and by about 0.3 e at most, in perchlorates, where our DFT code's match a calculation with all the electrons."}, "notes": ["Sites are numbered by element in the order of the structure's list, and are given only where an element's atoms differ by 0.05 e or more.", "A Bader charge is not an oxidation state: in a salt it's usually smaller, and in an alloy it also counts how the atoms share the space.", "Our own script averages the atoms' charges, and gives any maximum of the density on a bond between two like atoms of a non-metal or metalloid to those atoms.", "Electrons between the atoms, as in an electride, count as an atom's unless the density has a maximum there."], "structure": {"cell": {"a": 3.117, "c": 13.494}, "sites": [["Mg", "1a", 0, 0, 0], ["Mg", "2g", 0, 0, 0.2392], ["Zr", "1b", 0, 0, 0.5], ["Pd", "2h", 0.5, 0.5, 0.1192], ["Pd", "2h", 0.5, 0.5, 0.3619]], "relaxed_in": "r²SCAN", "starting_structure": "a calculated one from the Alexandria database"}, "values": {"mean_charges_e": {"Mg": 1.58, "Zr": 1.49, "Pd": -1.56}, "charges_of_unlike_sites_e": {"Pd1": -1.61, "Pd2": -1.5}, "mean_basin_volumes_Å3": {"Mg": 5.6, "Zr": 14.3, "Pd": 25.0}}, "ground_state": {"method": "r²SCAN", "program": "our DFT code", "energy_above_hull_meV_per_atom": 15, "magnetic_order": "none"}, "run_times": {"this_property": ["Our DFT code, r²SCAN single point with Bader charges (8 atoms, 676 k-points): 22 s on 4 vCPUs (AMD EPYC)."]}}